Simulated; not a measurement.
{"formula": "SrO", "space_group": "Pm-3m", "property": "large polarons", "method": {"name": "r²SCAN, by Fröhlich's model and Feynman's solution of it, from the band masses, the Born charges and the vibrations at Γ", "program": "dft", "known_error": "In our tests on six simple semiconductors and halides, the electrons' coupling lay within 20% of the value that follows from measurements in five (listed by Devreese, arXiv:cond-mat/0004497) and was half of it in CuCl (whose measured phonon we took from memory), and holes, edges of d or f bands and compounds of Pb, Bi or Po weren't tested."}, "notes": ["Masses are in electron masses, at the polar phonons' energy from each band edge, and α is the Fröhlich coupling. The model leaves out short-range forces, which can trap a carrier whatever its α.", "The remaining notes are on the crystal's structure and ground state.", "The gap in r²SCAN is typically 20 to 30% too narrow, by our tests."], "structure": {"cell": {"a": 3.103}, "sites": [["Sr", "1a", 0, 0, 0], ["O", "1b", 0.5, 0.5, 0.5]], "relaxed_in": "r²SCAN", "starting_structure": "a calculated one from the Open Quantum Materials Database"}, "values": {"electron_frohlich_coupling": 2.74, "electron_polaron_binding_meV": 162, "electron_polaron_mass_m_e": 1.1, "hole_frohlich_coupling": null, "hole_polaron_binding_meV": null, "hole_polaron_mass_m_e": null, "mean_longitudinal_polar_phonon_meV": 57}, "ground_state": {"method": "r²SCAN", "program": "dft", "energy_above_hull_meV_per_atom": 381, "magnetic_order": "none"}, "notes_on_the_results": {"notes": ["ε∞ is 4.09 and ε₀ is 53.8, and 1/ε∞ − 1/ε₀, as a mean over directions, is 0.226. The longitudinal polar modes that screen most lie at about 57 meV.", "Electrons, at Γ: the conductivity mass is 0.60, and α uses ⟨√m⟩² = 0.62, over 2 bands. Summed over the polar modes, α is 2.74, and with a mean phonon of 57 meV the length √(ħ/2mω) is 10.4 Å. The polaron is bound by 162 meV, and its mass is 1.1. The bands' mixing, which is left out, would make the polaron heavier. By direction and band, the masses run from about 0.31 to 1.6 or more, so one mass stands for them only roughly.", "Holes, at M: the conductivity mass is 0.81, and α uses ⟨√m⟩² = 1.1. Summed over the polar modes, α is 3.61, and with a mean phonon of 57 meV the length √(ħ/2mω) is 7.9 Å. The polaron is bound by 217 meV, and its mass is 3.0. With the band's anisotropy, the coupling is taken to add to the polaron's mass as α = 4.87 would in a round band. By direction and band, the masses run from about 0.34 to 2.5 or more, so one mass stands for them only roughly. None of these numbers for the holes counts as a value, since in r²SCAN another valley at Γ, or a flat stretch of the band, lies within 0.05 eV of their edge, and the model leaves that out.", "The remaining notes are on the crystal's structure and ground state.", "The crystal lies 381 meV per atom above another structure of this formula, a measured one (COD 7200689) in space group Fm-3m."]}, "run_times": {"this_property": ["r²SCAN DFPT Γ-point phonons, permittivity and Born charges with their ground state (2 atoms, 500 k-points, further k-points of its own for the field's response): 8 s on 4 vCPUs (AMD EPYC).", "r²SCAN single point with band energies, 4 runs (2 atoms, 500 k-points): from 4 s (bands at 49 k-points) to 5 s (bands at 3 k-points) on 4 vCPUs (AMD EPYC), summing to 18 s.", "Together these used 1.7 vCPU-minutes."]}}